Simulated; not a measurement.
{"formula": "CsO2", "space_group": "C2/m", "property": "electric field gradients and quadrupole couplings", "method": {"name": "r²SCAN", "program": "dft", "known_error": "In our tests on 74 crystals, none a known magnet or with a U, 83 quadrupole couplings lay typically 10% from the measured ones, but small ones can be far off, and in four salts with nearly degenerate d orbitals Fe's Mössbauer splittings were mostly 1.6 to 3 times too large."}, "notes": ["The gradients are for atoms at rest. Vzz is the tensor's principal value of largest size. A coupling is the size of eQVzz/h, for the isotope's tabulated quadrupole moment Q (Stone, IAEA, INDC(NDS)-0833, 2021).", "The gradients are those of the magnetic state, whose order, uneven filling of the orbitals or slight distortion can give a site a gradient or an asymmetry that the structure's symmetry forbids. Where it makes a site's atoms differ, the largest is given. An NQR line leaves out the hyperfine field of that order, which would split it.", "The remaining notes are on the crystal's structure and ground state.", "Where the moments lie on non-metals, the gap in r²SCAN can be far narrower than a hybrid functional's.", "r²SCAN can choose the wrong magnetic order, or give one to a crystal that really has none."], "caution": "Some of these results are doubtful; see the notes after them.", "structure": {"cell": {"a": 8.625, "b": 4.154, "c": 4.614, "beta": 121.38}, "sites": [["Cs", "2a", 0, 0, 0], ["O", "4i", 0.4097, 0, 0.412]], "relaxed_in": "r²SCAN", "starting_structure": "a calculated one from the Materials Project"}, "values": {"sites": {"Cs": {"Vzz_1e21_V_per_m2": 3.25, "asymmetry": 0.46, "isotope": "133Cs", "quadrupole_coupling_size_MHz": 0.269, "highest_NQR_line_MHz": 0.056}, "O": {"Vzz_1e21_V_per_m2": -24.1, "asymmetry": 0.87, "Vzz_axis": "along c", "isotope": "17O", "quadrupole_coupling_size_MHz": 14.9, "highest_NQR_line_MHz": 4.03}}}, "ground_state": {"method": "r²SCAN", "program": "dft", "energy_above_hull_meV_per_atom": 0, "magnetic_order": "ferromagnetic", "kind_of_order_is_decided_in_this_method": false}, "notes_on_the_results": {"notes": ["By Löwdin's projections, O's p orbital along the axis of Vzz holds 1.87 electrons, and the two across it 1.28 each on average. These counts move charge from anions to cations, so they compare only between sites with like neighbours, and to about 0.03 electron. In our tests such counts followed large changes of a gradient, but not always those of about 10%.", "Where the asymmetry is near 1, Vzz's sign and axis say little.", "The remaining notes are on the crystal's structure and ground state.", "The crystal's relaxation began in space group I4/mmm with 3 atoms in the primitive cell, and didn't keep that symmetry.", "The magnetic order is undecided, since an order that lay near or below parallel spins in rougher runs has no final run on this structure."]}, "run_times": {"this_property": ["r²SCAN single point with electric field gradients (6 atoms, 288 k-points, spin-polarised): 34 s on 4 vCPUs (AMD EPYC).", "r²SCAN single point (6 atoms, 288 k-points, spin-polarised): 55 s on 4 vCPUs (AMD EPYC).", "Together these used 5.9 vCPU-minutes."]}}